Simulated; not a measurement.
{"series": "Ir adatoms on metals' bcc (211) faces", "what_changes": "the substrate's metal", "about": "These values are gathered from the members' own records, and the series may have further members that aren't given here. A pair of members is compared in the methods that have both. The methods disagree on it if two put it in opposite orders, each by more than any stated margin, and it's otherwise too close to tell if one is within that margin. Signs are counted likewise. A percentage is null where the mean size is within the margin. Agreement between methods doesn't show that they're right.", "quantities": [{"quantity": "barrier for hopping, in the easiest direction, in eV", "methods_and_checks": ["Plane-wave PAW in the DFT code. Sites and paths were searched on a learned potential that was corrected to each member's first method, and were converged in every semilocal one, while any hybrid's values are single points. A barrier for hopping is the highest saddle on the lowest route that was found from the adatom's lowest site to a copy of it, less that site's energy. On flat faces, mostly of metals, r²SCAN+rVV10's barriers have a median error of 26% against 87 measurements, which misses our mark of 20%."], "members": [{"member": "Mo(211)", "note": "Its own record lists a doubt.", "r²SCAN+rVV10": 0.631, "PBEsol": 0.592, "RPBE": 0.524}, {"member": "W(211)", "note": "Its own record lists a doubt.", "PBEsol": 0.682, "r²SCAN+rVV10": 0.712, "RPBE": 0.611}], "agreement": {"margin": 0.02, "all methods": {"on_each_member's_sign": {"agree": 2, "disagree": 0}, "on_each_pair's_order": {"agree": 1, "disagree": 0}}, "PBEsol against r²SCAN+rVV10": {"on_each_member's_sign": {"agree": 2, "disagree": 0}, "on_each_pair's_order": {"agree": 1, "disagree": 0}, "mean_difference": -0.0345, "mean_absolute_difference_as_percent_of_the_mean_size": 5.1, "mean_absolute_difference_in_changes_between_members_as_percent_of_their_mean_size": 11.1}, "RPBE against r²SCAN+rVV10": {"on_each_member's_sign": {"agree": 2, "disagree": 0}, "on_each_pair's_order": {"agree": 1, "disagree": 0}, "mean_difference": -0.104, "mean_absolute_difference_as_percent_of_the_mean_size": 15.5, "mean_absolute_difference_in_changes_between_members_as_percent_of_their_mean_size": 7.4}}}, {"quantity": "barrier for hopping, in any other direction, in eV", "methods_and_checks": ["Plane-wave PAW in the DFT code. Sites and paths were searched on a learned potential that was corrected to each member's first method, and were converged in every semilocal one, while any hybrid's values are single points. A barrier for hopping is the highest saddle on the lowest route that was found from the adatom's lowest site to a copy of it, less that site's energy. On flat faces, mostly of metals, r²SCAN+rVV10's barriers have a median error of 26% against 87 measurements, which misses our mark of 20%."], "members": [{"member": "Mo(211)", "note": "Its own record lists a doubt.", "r²SCAN+rVV10": 1.72, "PBEsol": 1.777, "RPBE": 1.395}, {"member": "W(211)", "note": "Its own record lists a doubt.", "PBEsol": 1.621, "r²SCAN+rVV10": 1.525, "RPBE": 1.209}], "agreement": {"margin": 0.02, "all methods": {"on_each_member's_sign": {"agree": 2, "disagree": 0}, "on_each_pair's_order": {"agree": 1, "disagree": 0}}, "PBEsol against r²SCAN+rVV10": {"on_each_member's_sign": {"agree": 2, "disagree": 0}, "on_each_pair's_order": {"agree": 1, "disagree": 0}, "mean_difference": 0.0765, "mean_absolute_difference_as_percent_of_the_mean_size": 4.7, "mean_absolute_difference_in_changes_between_members_as_percent_of_their_mean_size": 20.0}, "RPBE against r²SCAN+rVV10": {"on_each_member's_sign": {"agree": 2, "disagree": 0}, "on_each_pair's_order": {"agree": 1, "disagree": 0}, "mean_difference": -0.32, "mean_absolute_difference_as_percent_of_the_mean_size": 19.8, "mean_absolute_difference_in_changes_between_members_as_percent_of_their_mean_size": 4.6}}}, {"quantity": "barrier for exchange with a surface atom, in eV", "methods_and_checks": ["Plane-wave PAW in the DFT code. Sites and paths were searched on a learned potential that was corrected to each member's first method, and were converged in every semilocal one, while any hybrid's values are single points. In an exchange the adatom takes a surface atom's place, and that atom becomes the adatom. On flat faces, mostly of metals, r²SCAN+rVV10's barriers have a median error of 26% against 87 measurements, which misses our mark of 20%."], "members": [{"member": "Mo(211)", "note": "Its own record lists a doubt.", "r²SCAN+rVV10": 1.394, "PBEsol": 1.349, "RPBE": 1.254}, {"member": "W(211)", "note": "Its own record lists a doubt.", "PBEsol": 1.785, "r²SCAN+rVV10": 1.855, "RPBE": 1.702}], "agreement": {"margin": 0.02, "all methods": {"on_each_member's_sign": {"agree": 2, "disagree": 0}, "on_each_pair's_order": {"agree": 1, "disagree": 0}}, "PBEsol against r²SCAN+rVV10": {"on_each_member's_sign": {"agree": 2, "disagree": 0}, "on_each_pair's_order": {"agree": 1, "disagree": 0}, "mean_difference": -0.0575, "mean_absolute_difference_as_percent_of_the_mean_size": 3.5, "mean_absolute_difference_in_changes_between_members_as_percent_of_their_mean_size": 5.4}, "RPBE against r²SCAN+rVV10": {"on_each_member's_sign": {"agree": 2, "disagree": 0}, "on_each_pair's_order": {"agree": 1, "disagree": 0}, "mean_difference": -0.146, "mean_absolute_difference_as_percent_of_the_mean_size": 9.0, "mean_absolute_difference_in_changes_between_members_as_percent_of_their_mean_size": 2.8}}}, {"quantity": "adsorption energy, in eV", "methods_and_checks": ["Plane-wave PAW in the DFT code. Sites and paths were searched on a learned potential that was corrected to each member's first method, and were converged in every semilocal one, while any hybrid's values are single points. An adsorption energy is from the clean slab and the free atom, and is negative where the atom binds. Against 26 measured adsorption energies of metal atoms, nearly all on metals, r²SCAN+rVV10's median error is 26% (0.53 eV; always guessing the measured median gives 15%), and it binds too strongly in 21. That misses our mark of 10%."], "members": [{"member": "Mo(211)", "note": "Its own record lists a doubt.", "r²SCAN+rVV10": -7.609, "PBEsol": -8.399, "RPBE": -6.79}, {"member": "W(211)", "note": "Its own record lists a doubt.", "PBEsol": -8.662, "r²SCAN+rVV10": -7.896, "RPBE": -7.041}], "agreement": {"margin": 0.02, "all methods": {"on_each_member's_sign": {"agree": 2, "disagree": 0}, "on_each_pair's_order": {"agree": 1, "disagree": 0}}, "PBEsol against r²SCAN+rVV10": {"on_each_member's_sign": {"agree": 2, "disagree": 0}, "on_each_pair's_order": {"agree": 1, "disagree": 0}, "mean_difference": -0.778, "mean_absolute_difference_as_percent_of_the_mean_size": 10.0, "mean_absolute_difference_in_changes_between_members_as_percent_of_their_mean_size": 8.4}, "RPBE against r²SCAN+rVV10": {"on_each_member's_sign": {"agree": 2, "disagree": 0}, "on_each_pair's_order": {"agree": 1, "disagree": 0}, "mean_difference": 0.837, "mean_absolute_difference_as_percent_of_the_mean_size": 10.8, "mean_absolute_difference_in_changes_between_members_as_percent_of_their_mean_size": 12.5}}}]}